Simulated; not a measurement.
{"formula": "Ca2AgBiS4", "space_group": "Fmm2", "property": "point defect", "of": {"defect": "Ag on Ca's site"}, "method": {"name": "r²SCAN supercell at one k-point, searched from several starting structures in PBEsol, corrected for its size, and set against HSE06's band edges", "program": "VASP 6.6.1, with our DFT code for the band edges and the permittivity, and pydefect 0.10.1 for the correction", "known_error": "This sort of defect wasn't checked systematically, but donors' levels deeper than 0.1 eV were 0.4 eV from measured ones on average, and anion vacancies' 0.6 eV, and localised holes were up to 0.8 eV too deep; formation energies were 0.5 eV off for Schottky and Frenkel pairs, nearly all in halides, and a like calculation of neutral oxygen vacancies was 0.8 eV off."}, "notes": ["Charges from +3 to −3 were calculated, in a supercell of 48 atoms whose images lie 10.6 Å apart. There, at one mean-value k-point, away from Γ, VASP relaxed 25 defect structures with PBEsol, and then, with r²SCAN, the best at each charge that the defect held. A relaxation stops, often at its first step in the second functional, once it is predicted to gain under 4 meV more in the first or 8 meV in the second, and that gain is counted. One that runs out of steps may have up to 50 meV left. The size correction (after Kumagai and Oba) uses a static permittivity of 26 to 71 by axis.", "Only the nearest neighbours are listed, so longer bonds may be left out.", "The remaining notes are on the crystal's structure and ground state.", "The ground state's two gaps alone don't show whether spin–orbit coupling has inverted the bands.", "r²SCAN puts Cu's and Ag's filled d levels too high, so such a compound's gap is typically 0.6 to 1.1 eV too narrow, and can close.", "With spin–orbit coupling a gap in r²SCAN is usually too narrow, unless the bands are inverted, so it needn't be nearer the real one than the gap without."], "caution": "Some of these results are doubtful; see the notes after them.", "values": {"host_band_gap_eV": 1.31, "stable_charges": [0, -1], "further_charges_may_be_stable": true, "transition_levels": [{"charges": "0/-1", "above_valence_band_eV": 0.19, "below_conduction_band_eV": 1.12}], "formation_energy_with_fermi_level_at_valence_band_top_eV": {"0": 0.48, "-1": 0.68}, "formation_energy_with_fermi_level_in_mid_gap_eV": 0.02, "growth_for_these_energies": {"favours_the_defect": "most", "chemical_potentials_from_elements_at_0_K_eV": {"Ag": -0.17, "Ca": -4.89}, "in_equilibrium_with": ["the phases into which the crystal would decompose, in its place", "solid CaS from the Materials Project", "solid AgS₂ (structure by analogy)", "solid Ag₂S from the Materials Project"]}, "opposite_growth": {"chemical_potentials_from_elements_at_0_K_eV": {"Ag": 0.0, "Ca": -4.53}, "in_equilibrium_with": ["the phases into which the crystal would decompose, in its place", "elemental Ag", "solid CaS from the Materials Project", "solid AgBiS₂ from our own calculations", "solid AgBi₃S₅ from the Materials Project"], "adds_to_formation_energy_eV": 0.19}, "unpaired_electrons": {"0": 1, "-1": 0}}, "structure": {"cell": {"a": 8.003, "b": 11.466, "c": 8.03}, "sites": [["Ag", "4a", 0, 0, 0], ["Ca", "8b", 0.25, 0.25, 0.2178], ["Bi", "4a", 0, 0, 0.4846], ["S", "8c", 0, 0.2459, 0.4687], ["S", "8d", 0.2394, 0, 0.7117]], "relaxed_in": "r²SCAN", "starting_structure": "a calculated one from the Alexandria database"}, "ground_state": {"method": "r²SCAN", "program": "our DFT code", "energy_above_hull_meV_per_atom": 13, "magnetic_order": "none"}, "notes_on_the_results": {"notes": ["Aligned by the mean electrostatic potential, HSE06's valence-band top lies 0.35 eV below r²SCAN's, and its conduction-band bottom 0.05 eV above r²SCAN's, whose gap is 0.91 eV with the supercell's settings. These values leave out spin–orbit coupling, which narrows the ground state's gap by 0.68 eV. Unless it is said below, a deep level stays put while those edges move, so its depth changes by that edge's shift.", "At the level (0/−1) the hole is localised on a single Ag (one with 5 S neighbours), though it is at the point of spreading. Its energy is taken from the orbital that it empties, in the distorted cell with that orbital filled, since r²SCAN would spread it out, and moves with the valence-band top from r²SCAN to HSE06. In our tests holes that spread this far over their neighbours came out 0.2 to 0.3 eV too deep in a cell of the usual size. So this acceptor may really be shallow. It isn't known whether the defect can turn positive, since no starting structure put a second hole into the first one's distortion.", "At a charge of −1, it has 6 S at 2.66 to 3.21 Å, where Ca had 6 S at 2.83 to 2.87 Å, and lies 0.4 Å off the site. At a charge of 0 the defect has the localised hole. 36% of its orbital is on one Ag, with 39% in all on four S nearby. The Ag's 5 bonds to S, of 2.63 to 3.01 Å, change by between −0.17 and +0.30 Å. The Ag moves 0.39 Å relative to those neighbours.", "These energies put the crystal 13 meV per atom above its competing phases of other formulas, which is within the functional's error, so it is taken as level with them, which narrows the chemical potentials' range or fixes them.", "The following capture's numbers are only for information, and aren't settled, since the carrier is loosely trapped, and in GaN such a one's emission came out 0.8 eV too low. At a charge of 0 the defect can capture an electron from the conduction-band bottom, which frees 1.12 eV. The atoms then move, by 5.9 amu^½ Å in mass-weighted distance, and give 0.33 eV to phonons, so the emission peaks at 0.79 eV. Of that relaxation, 0.13 eV is the correction for the cell's size, mostly for the ions' polarisation beyond it. The motion and its forces are only those within the cell. By the forces that set off that motion, the phonons' mean energy is 22 meV, and so the Huang–Rhys factor is 15. That makes the band 0.20 eV wide at half its height in the cold, and 0.31 eV at 300 K. The two states' parabolas cross 0.48 eV up, which is the classical barrier to capture without light. Any error in HSE06's gap passes into these energies.", "At a charge of +3 at least one starting structure didn't settle, or rearranged the whole cell, and is left out. Where Ag has a partly filled d or f shell, its levels are less sure, since r²SCAN misplaces such a shell.", "With the Fermi level at the valence-band top, the formation energy is 1.90 eV at a charge of +1 and 4.57 eV at −3. By these runs those charges are never stable, and in a larger cell the defect may not keep them.", "With the Fermi level less than 0.63 eV below the conduction-band bottom its energy is below zero, so it would form until it had pushed the Fermi level back."]}, "run_times": {"this_property": ["Our DFT code, r²SCAN single point (8 atoms, 4×4×4 k-mesh): 14 s on 4 vCPUs (AMD EPYC).", "Our DFT code, HSE06 single point with band energies (8 atoms, 75 k-points, bands at 7 k-points): 79 s on 16 vCPUs (AMD EPYC).", "Our DFT code, HSE06 single point (8 atoms, 75 k-points): 37 s on 16 vCPUs (AMD EPYC).", "Our DFT code, r²SCAN single point with band energies (8 atoms, 5×5×5 k-mesh, bands at 4 k-points): 10 s on 4 vCPUs (AMD EPYC).", "Our DFT code, r²SCAN DFPT Γ-point phonons, permittivity and Born charges with their ground state (8 atoms, 128 k-points, 9×9×9 k-mesh for the density and further k-points of its own for the field's response): 2.1 min on 16 vCPUs (AMD EPYC).", "Our DFT code, r²SCAN DFPT Γ-point phonons with their ground state (8 atoms, 432 k-points): 50 s on 16 vCPUs (AMD EPYC).", "pydefect, finite-size charge corrections, 35 runs: 2 to 4 s each on 4 vCPUs, summing to 86 s.", "Its runs, timed or not, include those on the perfect crystal, and any on an element, but not those behind its hull of competing phases."]}}